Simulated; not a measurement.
{"formula": "SrSnO3", "space_group": "I4/mcm", "property": "point defect", "of": {"defect": "Sb on Sn's site"}, "method": {"name": "DD-RSH-CAM supercell at one k-point, with the atoms held where r²SCAN left them after a search in PBEsol, and corrected for its size", "program": "VASP 6.6.1, with our DFT code for the band gap and the permittivities, and pydefect 0.10.1 for the correction", "known_error": "Seventeen donors' levels were 0.19 eV from measured ones on average, but the six deeper than 0.1 eV were 0.4 off and the worst 1.7."}, "notes": ["Charges from +1 to −1 were calculated, in a supercell of 60 atoms whose images lie 9.9 Å apart. There, at one mean-value k-point, away from Γ, VASP relaxed nine defect structures with PBEsol, and then, with r²SCAN, the best at each charge that the defect held. A relaxation stops, often at its first step in the second functional, once it is predicted to gain under 4 meV more in the first or 8 meV in the second, and that gain is counted. One that runs out of steps may have up to 50 meV left. The size correction (after Kumagai and Oba) uses a static permittivity of 15.2 to 18.8 by axis.", "VASP then ran DD-RSH-CAM on three of the defect's structures and on the perfect cell, with the atoms held. Those are the states that were stable in r²SCAN or might become so, and the hybrid hasn't tested any other charge. The valence-band top is the perfect cell's highest level, moved by r²SCAN's step from its k-point to the true top, and the gap of 4.8 eV is DD-RSH-CAM's by our DFT code. These values leave out spin–orbit coupling, which hardly changes the ground state's gap. DD-RSH-CAM's share of exact exchange falls from 100% at short range to 25% at long range, which is the inverse of the crystal's electronic permittivity, and is half way between at 0.3 Å.", "Only the nearest neighbours are listed, so longer bonds may be left out.", "The remaining notes are on the crystal's structure and ground state.", "A real form can lie above another if it is made at high pressure or temperature. DFT can also misrank two forms, as r²SCAN puts rutile above anatase, and hcp Co above bcc.", "The gap in r²SCAN is typically 20 to 30% too narrow, by our tests."], "caution": "Some of these results are doubtful; see the notes after them.", "structure": {"cell": {"a": 5.675, "c": 8.225}, "sites": [["Sr", "4b", 0, 0.5, 0.25], ["Sn", "4c", 0, 0, 0], ["O", "4a", 0, 0, 0.25], ["O", "8h", 0.1979, 0.6979, 0]], "relaxed_in": "r²SCAN", "starting_structure": "a calculated one from the Materials Project"}, "values": {"host_band_gap_eV": 4.81, "stable_charges": [1, 0], "transition_levels": [{"charges": "+1/0", "above_valence_band_eV": 4.8, "below_conduction_band_eV": 0.01, "kind": "shallow donor"}]}, "ground_state": {"method": "r²SCAN", "program": "our DFT code", "energy_above_hull_meV_per_atom": 7, "magnetic_order": "none"}, "notes_on_the_results": {"notes": ["As the Fermi level rises through the gap, the defect's charge goes from +1 to 0. (+1/0) is shallow: no deeper state of its electron was found, and a hydrogen-like model with a calculated band mass of 0.31 free-electron masses binds it by roughly 0.014 eV. No negative state was found to be stable in the gap (though the crossing (+1/−1) lies only 0.26 eV inside the conduction band).", "Counting from the valence-band top, the study from r²SCAN's energies, in HSE06's gap of 3.5 eV, has (+1/0) shallow, about 0.014 eV from the conduction-band bottom by a hydrogen-like model.", "At a charge of +1, it has 6 O at 1.99 Å, where Sn had 6 O at 2.05 Å.", "At a charge of −1 the extra electrons spread widely from each of the search's usual starting structures that settled in PBEsol, whose conduction band lies too low. So four distorted starting structures were relaxed again at a k-point where that band lies 1.05 eV higher. The lowest structure that kept those electrons localised was relaxed in r²SCAN at the usual k-point, and kept them there too.", "A shallow level's depth isn't the hybrid's own, since the model takes its mass and permittivity from the study in r²SCAN. In our tests on nine oxides of Zn, Cd or main-group metals, DD-RSH-CAM's gap was always wider than the measured one, by 0.7 eV on average. So this gap may be too wide, and levels may lie nearer one edge or both than is given.", "The remaining notes are on the crystal's structure and ground state.", "The crystal lies 7 meV per atom above another structure of this formula, a measured one (COD 9014162) in space group Pnma."]}, "run_times": {"this_property": ["Our DFT code, r²SCAN DFPT permittivity and Born charges with their ground state (10 atoms, 5×5×5 k-mesh, further k-points of its own for the field's response): 8 s on 16 vCPUs (AMD EPYC).", "Our DFT code, RPA@r²SCAN dielectric matrix at one q-point with its ground state (10 atoms, 4 k-points, 1,189 empty bands, 150 eV screening cutoff): 12 s on 16 vCPUs (AMD EPYC).", "Our DFT code, DD-RSH-CAM single point (10 atoms, 75 k-points): 19 s on 16 vCPUs (AMD EPYC).", "Our DFT code, DD-RSH-CAM's screened stand-in single point with band energies (10 atoms, 75 k-points, bands at 3 k-points): 32 s on 16 vCPUs (AMD EPYC).", "Our DFT code, HSE06 single point with band energies (10 atoms, 75 k-points, bands at 3 k-points): 27 s on 16 vCPUs (AMD EPYC).", "Our DFT code, r²SCAN single point with band energies (10 atoms, 5×5×5 k-mesh, bands at 4 k-points): 6 s on 4 vCPUs (AMD EPYC).", "Our DFT code, r²SCAN DFPT Γ-point phonons, permittivity and Born charges with their ground state (10 atoms, 5×5×5 k-mesh, further k-points of its own for the field's response): 19 s on 16 vCPUs (AMD EPYC).", "pydefect, finite-size charge corrections, 11 runs: 2 to 3 s each on 4 vCPUs, summing to 27 s.", "Its runs, timed or not, include those on the perfect crystal, and the semilocal search for the defect's structures."]}}